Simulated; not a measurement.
{"series": "recombinative desorption, as the site changes (reaction: Cl* + H* → HCl(g); crystal: Si; face: (001)-2×1; cover of the other sites: none; a guest atom: with one C atom just under the site)", "what_changes": "the site", "about": "These values are gathered from the members' own records, and the series may have further members that aren't given here. A pair of members is compared in the methods that have both. The methods disagree on it if two put it in opposite orders, each by more than any stated margin, and it's otherwise too close to tell if one is within that margin. Signs are counted likewise. A percentage is null where the mean size is within the margin. Agreement between methods doesn't show that they're right.", "quantities": [{"quantity": "the largest rise on the whole way from the reactants to the products, any desorption included, in eV", "methods_and_checks": ["Plane-wave PAW DFT on slabs in the DFT code, with no zero-point terms. A learned potential proposed the structures, r²SCAN+rVV10 converged them, and any other method is a single point on those. This sort of step missed our check against measurements. Against 6 measured barriers to the desorption of H₂ from Si, Ge and diamond, and of HCl and HBr from Ge, with zero-point terms added and the lowest of our mechanisms for each, r²SCAN+rVV10 was off by 0.33 eV on average (15% of their mean size), and too high in 4. On the same structures the error was 0.34 eV (15%) in HSE06-D3(BJ), 0.43 eV (19%) in rev-vdW-DF2, 0.49 eV (21%) in RPBE. Of 8 differences over 0.3 eV between those cases, r²SCAN+rVV10 had the right sign in 8, and was off by 0.63 eV (39%) on average. Most of the references rest on desorption peaks with an assumed prefactor, and are uncertain by about 15%. The largest misses, on diamond, are each for one mechanism. RPBE has no dispersion term, so can put a state that dispersion binds, as it does a large adsorbed molecule, far too high. The methods' agreement is therefore also counted without it."], "members": [{"member": "at neighbouring atoms of two dimers in one row (Si–Cl and Si–H)", "note": "Its own record lists a doubt. In one of its states a bare dimer is flat, and the methods disagree on what that costs.", "r²SCAN+rVV10": 3.15, "HSE06-D3(BJ)": 3.12, "rev-vdW-DF2": 2.85, "RPBE": 2.55}, {"member": "at the two atoms of one dimer (Si–Cl and Si–H)", "note": "No saddle was found.", "r²SCAN+rVV10": 3.12, "HSE06-D3(BJ)": 3.11, "rev-vdW-DF2": 2.86, "RPBE": 2.47}], "agreement": {"margin": 0.03, "all methods but RPBE": {"on_each_member's_sign": {"agree": 2, "disagree": 0}, "on_each_pair's_order": {"agree": 0, "disagree": 0, "too_close_to_tell": 1}}, "all methods": {"on_each_member's_sign": {"agree": 2, "disagree": 0}, "on_each_pair's_order": {"agree": 0, "disagree": 0, "too_close_to_tell": 1}}, "HSE06-D3(BJ) against r²SCAN+rVV10": {"on_each_member's_sign": {"agree": 2, "disagree": 0}, "on_each_pair's_order": {"agree": 0, "disagree": 0, "too_close_to_tell": 1}, "mean_difference": -0.02, "mean_absolute_difference_as_percent_of_the_mean_size": 0.6, "mean_absolute_difference_in_changes_between_members_as_percent_of_their_mean_size": null}, "rev-vdW-DF2 against r²SCAN+rVV10": {"on_each_member's_sign": {"agree": 2, "disagree": 0}, "on_each_pair's_order": {"agree": 0, "disagree": 0, "too_close_to_tell": 1}, "mean_difference": -0.28, "mean_absolute_difference_as_percent_of_the_mean_size": 8.9, "mean_absolute_difference_in_changes_between_members_as_percent_of_their_mean_size": null}, "RPBE against r²SCAN+rVV10": {"on_each_member's_sign": {"agree": 2, "disagree": 0}, "on_each_pair's_order": {"agree": 0, "disagree": 0, "too_close_to_tell": 1}, "mean_difference": -0.625, "mean_absolute_difference_as_percent_of_the_mean_size": 19.9, "mean_absolute_difference_in_changes_between_members_as_percent_of_their_mean_size": null}}}, {"quantity": "the reaction energy, in eV", "methods_and_checks": ["Plane-wave PAW DFT on slabs in the DFT code, with no zero-point terms. A learned potential proposed the structures, r²SCAN+rVV10 converged them, and any other method is a single point on those. This sort of step missed our check against measurements. Against 6 measured barriers to the desorption of H₂ from Si, Ge and diamond, and of HCl and HBr from Ge, with zero-point terms added and the lowest of our mechanisms for each, r²SCAN+rVV10 was off by 0.33 eV on average (15% of their mean size), and too high in 4. On the same structures the error was 0.34 eV (15%) in HSE06-D3(BJ), 0.43 eV (19%) in rev-vdW-DF2, 0.49 eV (21%) in RPBE. Of 8 differences over 0.3 eV between those cases, r²SCAN+rVV10 had the right sign in 8, and was off by 0.63 eV (39%) on average. Most of the references rest on desorption peaks with an assumed prefactor, and are uncertain by about 15%. The largest misses, on diamond, are each for one mechanism. RPBE has no dispersion term, so can put a state that dispersion binds, as it does a large adsorbed molecule, far too high. The methods' agreement is therefore also counted without it."], "members": [{"member": "at neighbouring atoms of two dimers in one row (Si–Cl and Si–H)", "note": "Its own record lists a doubt. In one of its states a bare dimer is flat, and the methods disagree on what that costs.", "r²SCAN+rVV10": 3.15, "HSE06-D3(BJ)": 3.12, "rev-vdW-DF2": 2.85, "RPBE": 2.5}, {"member": "at the two atoms of one dimer (Si–Cl and Si–H)", "r²SCAN+rVV10": 3.12, "HSE06-D3(BJ)": 3.11, "rev-vdW-DF2": 2.86, "RPBE": 2.47}], "agreement": {"margin": 0.03, "all methods but RPBE": {"on_each_member's_sign": {"agree": 2, "disagree": 0}, "on_each_pair's_order": {"agree": 0, "disagree": 0, "too_close_to_tell": 1}}, "all methods": {"on_each_member's_sign": {"agree": 2, "disagree": 0}, "on_each_pair's_order": {"agree": 0, "disagree": 0, "too_close_to_tell": 1}}, "HSE06-D3(BJ) against r²SCAN+rVV10": {"on_each_member's_sign": {"agree": 2, "disagree": 0}, "on_each_pair's_order": {"agree": 0, "disagree": 0, "too_close_to_tell": 1}, "mean_difference": -0.02, "mean_absolute_difference_as_percent_of_the_mean_size": 0.6, "mean_absolute_difference_in_changes_between_members_as_percent_of_their_mean_size": null}, "rev-vdW-DF2 against r²SCAN+rVV10": {"on_each_member's_sign": {"agree": 2, "disagree": 0}, "on_each_pair's_order": {"agree": 0, "disagree": 0, "too_close_to_tell": 1}, "mean_difference": -0.28, "mean_absolute_difference_as_percent_of_the_mean_size": 8.9, "mean_absolute_difference_in_changes_between_members_as_percent_of_their_mean_size": null}, "RPBE against r²SCAN+rVV10": {"on_each_member's_sign": {"agree": 2, "disagree": 0}, "on_each_pair's_order": {"agree": 0, "disagree": 0, "too_close_to_tell": 1}, "mean_difference": -0.65, "mean_absolute_difference_as_percent_of_the_mean_size": 20.7, "mean_absolute_difference_in_changes_between_members_as_percent_of_their_mean_size": null}}}]}